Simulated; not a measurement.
{"formula": "MgIn2Te4", "space_group": "P-42m", "property": "Raman spectrum", "method": {"name": "harmonic modes at Γ, from force constants by displacements in r²SCAN+rVV10, and Born charges and Raman tensors by perturbation theory in r²SCAN, with Placzek's formula for a powder's areas at 532 nm and 300 K, off resonance", "program": "The DFT code, with our own scripts for the modes, their symmetries and their areas", "known_error": "In our tests on 40 insulators, half of 110 measured Raman lines were met within 1.4%, and nine in ten within 7%; the line of largest area was the one that is measured strongest in 8 of 10 crystals (whose spectra we took from memory), and no efficiency was set against a measured one."}, "notes": ["Strongest means of largest area. Widths aren't calculated, and a narrow line may stand taller.", "Only a few kinds of bond are examined in naming a mode's motion, so it may also stretch others.", "Stability away from Γ wasn't calculated.", "The values leave out spin–orbit coupling.", "The remaining notes are on the crystal's structure and ground state.", "The gap in r²SCAN+rVV10 is typically 20 to 30% too narrow, by our tests.", "With spin–orbit coupling a gap in r²SCAN+rVV10 is usually too narrow, so it needn't be nearer the real one than the gap without."], "caution": "Some of these results are doubtful; see the notes after them.", "values": {"lines_allowed_by_symmetry": 11, "strongest_line_cm-1": 104, "strongest_line_percent_of_area": 44, "strongest_line_efficiency_1e-9_per_cm_per_sr": 9200, "total_efficiency_1e-9_per_cm_per_sr": 21000, "lines": [{"frequency_cm-1": 48, "symmetry": "E", "area_percent_of_strongest": null, "kinetic_energy_and_motion": "Te 70%, In 22%"}, {"frequency_cm-1": 61, "symmetry": "E", "area_percent_of_strongest": 55, "kinetic_energy_and_motion": "Te 65%, In 35%"}, {"frequency_cm-1": 68, "symmetry": "B2", "area_percent_of_strongest": 3, "kinetic_energy_and_motion": "Te 91%"}, {"frequency_cm-1": 104, "symmetry": "A1", "area_percent_of_strongest": 100, "kinetic_energy_and_motion": "Te 100%"}, {"frequency_cm-1": 133, "symmetry": "A1", "area_percent_of_strongest": 47, "kinetic_energy_and_motion": "Te 100%"}, {"frequency_cm-1": 134, "symmetry": "B1", "area_percent_of_strongest": 1, "kinetic_energy_and_motion": "Te 100%; stretches In–Te"}, {"frequency_cm-1": 147, "symmetry": "E", "area_percent_of_strongest": 18, "kinetic_energy_and_motion": "In 50%, Te 50%; stretches In–Te"}, {"frequency_cm-1": 168, "symmetry": "E", "area_percent_of_strongest": 1, "kinetic_energy_and_motion": "In 61%, Te 39%; stretches In–Te"}, {"frequency_cm-1": 179, "symmetry": "B2", "area_percent_of_strongest": "<1", "kinetic_energy_and_motion": "In 64%, Te 33%; stretches In–Te"}, {"frequency_cm-1": 224, "symmetry": "B2", "area_percent_of_strongest": "<1", "kinetic_energy_and_motion": "Mg 85%; stretches Mg–Te"}, {"frequency_cm-1": 266, "symmetry": "E", "area_percent_of_strongest": "<1", "kinetic_energy_and_motion": "Mg 88%; stretches Mg–Te"}], "optical_modes_by_where_symmetry_allows_them": {"Raman": "2A1 + B1", "Raman and infrared": "3B2 + 5E", "neither Raman nor infrared": "2A2"}, "mean_electronic_permittivity": 7.68}, "structure": {"cell": {"a": 6.244, "c": 6.311}, "sites": [["Mg", "1a", 0, 0, 0], ["In", "2f", 0.5, 0, 0.5], ["Te", "4n", 0.2717, 0.2717, 0.2261]], "relaxed_in": "r²SCAN+rVV10", "starting_structure": "a calculated one from the Alexandria database"}, "ground_state": {"method": "r²SCAN+rVV10", "program": "dft", "energy_above_hull_meV_per_atom": 0, "magnetic_order": "none"}, "notes_on_the_results": {"notes": ["Its lines under 50 cm⁻¹ aren't counted among the strongest, in the shares or in the efficiencies. They lie close to the laser's own line, and their areas go nearly as the inverse square of an unsure frequency. As calculated, and in percent of the strongest line above 50 cm⁻¹, the area is 34 at 48 cm⁻¹.", "In the vibration at 104 cm⁻¹, with the largest move of an atom taken as 0.1 Å, the first-order changes of length include +0.05 Å for Mg–Te (2.79 Å long) and +0.03 Å for In–Te (2.81 Å long).", "With a least direct gap of only 1.26 eV in r²SCAN+rVV10, the Raman strengths are rough, and in our test a gap of 1.2 eV gave ZnO the wrong strongest line. They grow fast as a gap narrows, so any error in the gap shows in them, and a laser of 2.33 eV that is near the real gap, or above it, gives other strengths, by resonance.", "Polar modes are given at their transverse frequencies, with only the Raman area that is scattered within about 15 cm⁻¹ of those. Their longitudinal and oblique waves scatter at other frequencies, up to 275 cm⁻¹, and are left out of the lines, the total and the shares."]}, "run_times": {"this_property": ["r²SCAN+rVV10 finite-difference Γ-point phonons with their ground state (7 atoms, 5×5×5 k-mesh): 84 s on 16 vCPUs (Intel Xeon).", "r²SCAN DFPT permittivity and Born charges with their ground state (7 atoms, 5×5×5 k-mesh, further k-points of its own for the field's response): 62 s on 16 vCPUs (Intel Xeon).", "r²SCAN DFPT Raman tensors and χ⁽²⁾ with their ground state (7 atoms, 4×4×4 k-mesh, 8×8×8 k-mesh for the density and further k-points of its own for the field's response): 5.8 min on 16 vCPUs (Intel Xeon).", "Together these used 2.2 vCPU-hours."]}}